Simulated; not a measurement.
{"formula": "KBa2AcS4", "space_group": "P2/m", "property": "band gap", "method": {"name": "HSE06, without phonons or spin–orbit coupling, but for the values that name the coupling", "program": "dft", "known_error": "In our tests on 150 semiconductors to which it gave 1 to 4 eV, HSE06 missed the measured gap by 0.3 eV on average, and was up to about 1 eV too narrow in ionic ones."}, "notes": ["The change that spin–orbit coupling makes to the gap is from HSE06 made self-consistent with it."], "structure": {"cell": {"a": 7.671, "b": 4.467, "c": 7.686, "beta": 108.76}, "sites": [["K", "1a", 0, 0, 0], ["Ba", "1e", 0.5, 0.5, 0], ["Ba", "1g", 0.5, 0, 0.5], ["Ac", "1f", 0, 0.5, 0.5], ["S", "2m", 0.2363, 0, 0.735], ["S", "2n", 0.2472, 0.5, 0.2665]], "relaxed_in": "r²SCAN+rVV10", "starting_structure": "a calculated one from the Alexandria database"}, "values": {"band_gap_eV": 2.53, "gap_type": "direct", "valence_top_at": "Γ", "conduction_bottom_at": "Γ", "least_direct_gap_eV": 2.53, "band_gap_with_spin_orbit_eV": 2.49, "least_direct_gap_with_spin_orbit_eV": 2.49}, "ground_state": {"method": "r²SCAN+rVV10", "program": "dft", "energy_above_hull_meV_per_atom": 42, "band_gap_eV": 1.94, "band_gap_with_spin_orbit_eV": 1.91, "magnetic_order": "none"}, "run_times": {"this_property": ["HSE06 single point with band energies (8 atoms, 45 k-points, bands at 9 k-points): 29 s on 16 vCPUs (Intel Xeon).", "HSE06 single point (8 atoms, 18 k-points): 10 s on 16 vCPUs (Intel Xeon).", "HSE06+SOC single point (8 atoms, 18 k-points): 5.2 min on 16 vCPUs (Intel Xeon).", "Together these used 94 vCPU-minutes."]}}